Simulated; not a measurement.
{"step": "MoI4* + SiH3* → MoI3* + SiH3I*", "face": "Mo₅Si₃(110)", "about": "Part of a network of reactions for the thermal atomic layer deposition of Mo5Si3 on itself. The slab was cut from the crystal at rev-vdW-DF2's lattice (a = 9.661, c = 4.905 Å), and is 6.8 Å thick, with its lowest 39% of atoms held and Si outermost. In rev-vdW-DF2 it had the lowest surface energy of 18 endings of 3 low-index faces that aren't polar, each in its smallest cell, at chemical potentials midway between those of the film's equilibria with its two neighbouring solids. In rev-vdW-DF2's tests of this slab with Cl, CO and an adatom, a finer k-mesh than the energies' moved an energy of adsorption by up to 0.01 eV (0.7%), a wider cell (where the site was the same) by 0.010 eV (0.5%), and more held layers by 0.11 eV (5.8%), where the percentages are of those energies' mean size.", "method": "Plane-wave PAW DFT in our DFT code. rev-vdW-DF2 made the structures and vibrations, from starts that learned potentials proposed, and r²SCAN+rVV10, optB88-vdW and RPBE are single points on those structures. optB88-vdW is close kin to rev-vdW-DF2, so their agreement shows little, and RPBE has no dispersion, so it binds large fragments too weakly. A star marks what is adsorbed. Each fragment is alone in its cell on a clean face, where a film that grows is crowded and rough. Energies are electronic, with no zero-point energy unless they say so. The slab is Mo30Si24, with its lowest 21 atoms held, in a cell of 1.01 nm² by 30 Å, with a dipole correction. Its k-mesh is 2×2 shifted for structures and 3×3 for energies, which are extrapolated from a Gaussian smearing of 0.2 eV. Each energy had a search for lower electronic states. rev-vdW-DF2's also tested for a magnet, and the other methods have spin only where it found one. Wavenumbers are with the slab held still, so by the reduced mass the stretch of a bond to one of its atoms is too low, by up to about half where that atom is much the lighter. Reactants and products are each at their lowest found, and apart, from runs that aren't among those timed here. For a metal complex that any cycle doses, a whole silane, H2, O2, O3 and N2O, that is only among the forms in which it lands from the gas. Atoms count as bonded within 1.22 times the sum of their covalent radii plus 0.1 Å, and hollows of different stacking aren't told apart.", "search": "The learned potential PET-MAD began 36 scans and 80 guesses with the bonds half made, and refined the lowest. Another learned potential climbed from 32 copies of the lowest tops. DFT tried 1 of the lowest paths, and a lower one may exist. Moves between sites and conformers are taken to be faster than the step. One calculator jumped between all these structures, which is the likely cause of any warning on its trajectory's energy.", "known_errors": ["Against 15 barriers of small molecules on Ru, Rh, Ir and NiAl, derived from measurements (three are those of functionals that match molecular beams, one of them RPBE), the mean absolute error was 0.41 eV (46% of the mean size) in rev-vdW-DF2, 0.50 (55%) in r²SCAN+rVV10, 0.35 (39%) in optB88-vdW and 0.16 (18%) in RPBE. On average rev-vdW-DF2 put the 7 from the gas 0.56 eV (77%) too low, the 5 splittings on the surface 0.29 eV (31%) too low and the 3 recombinations 0.28 eV (22%) too high. In rev-vdW-DF2, 29 differences between them of over 0.2 eV (0.87 on average) were 58% off, and 86% had the right sign. So rev-vdW-DF2 missed our pass mark (0.2 eV and 25%, with differences under 50% off and 85% right in sign). RPBE met it. Trends between faces are barely tested. No measured case had a halogen, a precursor or a large ligand, or was on Mo or a silicide.", "In all 26 whole reactions that were checked against tabulated enthalpies (of metal halides, carbonyls and RuO₄), all four methods put the way from the gaseous precursor to the film too far uphill, by a mean 1.6 to 1.9 eV a molecule (47% to 57% of the mean size). Their spread doesn't show this error, and how it's shared among the steps is unknown.", "A random 162 steps were searched again on PET-MAD alone, about three times as hard and from another seed. In rev-vdW-DF2 its top was over 0.1 eV lower (about 14% of a typical barrier) in 24, and that much higher in 11. Only 10 of the lower ones were converged saddles that lead to the products, and those were at most 0.5 eV lower.", "As a test of the program alone, VASP made r²SCAN+rVV10 single points on the same structures for 1099 steps of smaller fragments without spin. Its barriers differed from our DFT code's by a mean 0.004 eV (0.6% of their mean size), and by at most 0.03."], "outcome": "On the lowest proposed path DFT couldn't converge this step's saddle, so the barrier is only an estimate, which may be too high or too low. The top is no stationary point: DFT relaxed it with its reacting coordinates held where PET-MAD's path was highest, and with springs on any other bond within the adsorbate that was about to part. ", "reaction_energy_eV": {"rev-vdW-DF2": -1.14, "r²SCAN+rVV10": -1.3, "optB88-vdW": -0.94, "RPBE": -1.07, "range": "0.36 eV, 32% of their mean size (0.36 eV without RPBE)", "signs": "agree"}, "in_rev-vdW-DF2": {"apart": {"MoI4*": "Mo to 1 Mo and 2 Si; I to 2 Mo; I to 1 Si (×2)", "SiH3*": "Si to 2 Mo; H to 1 Mo", "MoI3*": "Mo to 3 Mo and 3 Si; I to 2 Mo (×2)", "SiH3I*": "Si to 2 Mo; H to 1 Mo (×2)"}, "at_the_top": {"bonds_to_the_slab_Å": {"Mo1–Si(s)": [2.38, 2.49, 2.53], "Mo1–Mo(s)": [2.93, 3.06, 3.2], "I3–Si(s)": [2.63], "I3–Mo(s)": [3.16, 3.31], "I4–Si(s)": [2.73], "I5–Mo(s)": [2.77, 2.92], "Si6–Mo(s)": [2.53, 2.81], "H8–Mo(s)": [1.9]}, "own_bonds_Å": {"Mo1–I2": 2.84, "Mo1–I4": 2.92, "Mo1–I5": 2.88, "I3–Si6": 2.81, "Si6–H7": 1.53, "Si6–H8": 1.62, "Si6–H9": 1.5}, "bader_charge_e": -1.07, "bader_charges_e": {"Mo1": 0.45, "I2": -0.41, "I3": -0.32, "I4": -0.33, "I5": -0.28, "Si6": 1.66, "H7": -0.66, "H8": -0.57, "H9": -0.62}, "work_function_eV": {"clean": 4.92, "with_it": 5.03}, "d_band_centre_of_the_bonded_atoms_when_clean_eV": -0.33, "largest_move_of_a_slab_atom_Å": 0.22, "wavenumbers_cm-1": "24i 34 36 39 53 60 74 76 90 91 102 123 144 149 195 197 208 266 270 512 605 739 1041 1218 1485 1940 2081"}}, "run_times": ["a search for a fragment's poses with the learned potential PET-MAD (59 atoms): 1,057 s on 16 vCPUs (AMD EPYC).", "a search for a step's saddles with the learned potential PET-MAD (63 atoms): 2,541 s on 16 vCPUs (AMD EPYC).", "rev-vdW-DF2 search for a saddle and its ends in our DFT code, with the learned potential PET-MAD choosing the steps (63 atoms): 602 s on 16 vCPUs (AMD EPYC).", "rev-vdW-DF2 relaxation of a slab in our DFT code (54 atoms): 20 s on 16 vCPUs (AMD EPYC).", "rev-vdW-DF2 single point on a slab in our DFT code, with a search for lower electronic states, 3 runs (54 to 63 atoms): 15 to 411 s each on 16 vCPUs (AMD EPYC, Intel Xeon).", "r²SCAN+rVV10 single point on a slab in our DFT code, with a search for lower electronic states, 2 runs (54 to 63 atoms): 100 to 334 s each on 16 vCPUs (AMD EPYC).", "optB88-vdW single point on a slab in our DFT code, with a search for lower electronic states, 2 runs (54 to 63 atoms): 52 to 78 s each on 16 vCPUs (AMD EPYC, Intel Xeon).", "RPBE single point on a slab in our DFT code, with a search for lower electronic states, 2 runs (54 to 63 atoms): 17 to 33 s each on 16 vCPUs (AMD EPYC, Intel Xeon).", "searches for saddles and their ends with a learned potential, and not DFT (63 atoms): 40 s on one shared H100.", "rev-vdW-DF2 force constants of an adsorbate by finite differences in our DFT code, 2 runs (63 atoms): 431 to 437 s each on 16 vCPUs (AMD EPYC, Intel Xeon)."]}